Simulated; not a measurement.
{"formula": "C13H10N2O2", "space_group": "P-1", "property": "refractive index and optical absorption", "method": {"name": "r²SCAN+rVV10 by independent particles, moved to HSE06's gap, without excitons, local fields, phonons or spin–orbit coupling", "program": "dft", "known_error": "In our tests on three crystals of molecules or rare-gas atoms the refractive index was 6 to 9% too high, partly because their relaxed cells are denser than the measured ones."}, "notes": ["Local fields, which are strong in a molecule or a molecular ion, would lower the index most along its bonds, and can halve the birefringence, though they hardly changed a carbonate's.", "The onsets rest on HSE06's gap, which is too narrow in such crystals, and leave out excitons, which lower a real edge and so take back much of that error, or reverse it. In our two tests, that gap lay 0.3 and 0.4 eV above the measured edge of absorption.", "Coordinates of k are in the reciprocal axes of the conventional cell.", "The remaining notes are on the crystal's structure and ground state.", "In a crystal of molecules, the gap in r²SCAN+rVV10 was typically 35 to 45% narrower than by G₀W₀ in our tests."], "structure": {"cell": {"a": 7.314, "b": 7.349, "c": 11.29, "alpha": 87.39, "beta": 77.66, "gamma": 62.1}, "sites": [["C", "2i", 0.0444, 0.2927, 0.1286], ["C", "2i", 0.0758, 0.2168, 0.7944], ["C", "2i", 0.0824, 0.2857, 0.6772], ["C", "2i", 0.0791, 0.7998, 0.6744], ["C", "2i", 0.1018, 0.6294, 0.3685], ["C", "2i", 0.1222, 0.1247, 0.3495], ["C", "2i", 0.1156, 0.7653, 0.1397], ["C", "2i", 0.1172, 0.7167, 0.7854], ["C", "2i", 0.2458, 0.2183, 0.1526], ["C", "2i", 0.2752, 0.2685, 0.6037], ["C", "2i", 0.2839, 0.1341, 0.2636], ["C", "2i", 0.2852, 0.617, 0.295], ["C", "2i", 0.4223, 0.2268, 0.0631], ["H", "2i", 0.0143, 0.3587, 0.0428], ["H", "2i", 0.1032, 0.5759, 0.4591], ["H", "2i", 0.1307, 0.8192, 0.0489], ["H", "2i", 0.1549, 0.0564, 0.4347], ["H", "2i", 0.2066, 0.8055, 0.6072], ["H", "2i", 0.2148, 0.1481, 0.8333], ["H", "2i", 0.2711, 0.664, 0.8066], ["H", "2i", 0.4303, 0.5537, 0.3281], ["H", "2i", 0.4401, 0.0787, 0.2819], ["H", "2i", 0.5004, 0.3179, 0.9069], ["O", "2i", 0.3691, 0.3191, 0.9633], ["O", "2i", 0.3983, 0.8457, 0.9188], ["N", "2i", 0.2924, 0.6834, 0.1828], ["N", "2i", 0.4303, 0.2545, 0.5424]], "relaxed_in": "r²SCAN+rVV10", "starting_structure": "a measured one from the Crystallography Open Database"}, "values": {"refractive_index_at_long_wavelengths": 1.79, "electronic_permittivity": 3.2, "refractive_index_at_589_nm": 1.84, "refractive_index_at_589_nm_by_polarisation": {"at 26° from b": 1.51, "at 34° from c": 1.91, "at 36° from a": 2.07}, "birefringence_at_long_wavelengths": 0.504, "birefringence_at_589_nm": 0.562, "abbe_number": 21, "onset_of_direct_absorption_at_1_per_μm_eV": 4.01, "onset_above_band_gap_eV": 0.03, "onset_of_direct_absorption_at_10_per_μm_eV": 4.91, "direct_absorption_at_589_nm_per_μm": 0, "efficiency_of_an_ideal_solar_cell_0.5_μm_thick_by_direct_absorption_percent": 0.0}, "ground_state": {"method": "r²SCAN+rVV10", "program": "dft", "energy_above_hull_meV_per_atom": 234, "magnetic_order": "none"}, "notes_on_the_results": {"notes": ["Every transition is moved up by 0.77 eV, which makes the least direct gap 4.00 eV, as in HSE06. The band gap in HSE06 is 3.98 eV, and without phonons nothing is absorbed between the two.", "The transition across r²SCAN+rVV10's least direct gap, at the zone-boundary point k = (0.5, 0, 0), is weak: its Kane energy 2|p|²/m is 0.18 eV, as a mean over polarisations. That is summed over the 2 transitions within about 0.03 eV of the lowest. The first transition at that point whose mean Kane energy is 1 eV or more lies 1.36 eV higher.", "Some polarisation reaches 1 per μm at 4.00 eV, and at 4.27 eV all of them do, a spread of 0.26 eV. The first polarisation lies at 43° from b and the last at 40° from a, 86° apart.", "Up to 11 eV, the mean ε₂, smoothed by 0.1 eV, has 5 peaks, of which the lowest in energy and the most prominent are 0.61 at 4.2 eV, 6.6 at 5.4 eV, 5.1 at 6.3 eV and 2.6 at 9.1 eV.", "The remaining notes are on the crystal's structure and ground state.", "Its volume ends 10% smaller than in the measured structure from which it began. The calculation leaves out thermal and zero-point expansion."]}, "run_times": {"this_property": ["HSE06 single point with band energies (54 atoms, 12 k-points, bands at 6 k-points): 26 s on 16 vCPUs (AMD EPYC).", "r²SCAN+rVV10 single point with independent-particle optics (54 atoms, 40 k-points, 213 bands, k·p interpolation between the k-points): 48 s on 16 vCPUs (AMD EPYC).", "r²SCAN+rVV10 single point with independent-particle optics (54 atoms, 40 k-points, 1 k-point for the optics, 75 empty bands): 34 s on 16 vCPUs (AMD EPYC).", "Together these used 29 vCPU-minutes."]}}